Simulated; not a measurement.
{"formula": "Ag2Br3", "space_group": "C2/m", "property": "relaxed structure and formation energy", "method": {"name": "r²SCAN+rVV10", "program": "dft"}, "notes": ["DFT took every step of the relaxation. No distortion of lower symmetry was looked for, except any that an order of spins or orbitals brings, so the crystal may be unstable against one.", "The hull is built from a list of measured and predicted phases of these elements, in the same method. Most of those were relaxed by a learned potential and then loosely by DFT, which in a few left the potential's cell as it was.", "In our tests the cohesive energies of 22 transition metals missed by 0.4 eV per atom on average, and a compound carries its elements' errors in proportion.", "The states at the Fermi level are averaged over about 0.1 eV.", "A label such as Ag1 counts that element's sites, in the structure's order.", "The formation energy is relative to fcc Ag and solid Br₂.", "Without a U, r²SCAN+rVV10 can turn an insulating oxide or halide with moments into a metal.", "r²SCAN+rVV10 can give a metal moments that are too large, or that the real one lacks, and can choose the wrong order."], "caution": "Some of these results are doubtful; see the notes after them.", "structure": {"cell": {"a": 7.163, "b": 11.396, "c": 7.114, "beta": 116.59}, "sites": [["Ag", "2a", 0, 0, 0], ["Ag", "2d", 0, 0.5, 0.5], ["Ag", "4g", 0, 0.3397, 0], ["Br", "4i", 0.2452, 0, 0.7384], ["Br", "8j", 0.2471, 0.168, 0.2498]], "relaxed_in": "r²SCAN+rVV10", "before_relaxation": {"source": "a calculated one from the Alexandria database", "space_group": "Cm", "cell": {"a": 7.605, "b": 11.549, "c": 7.557, "beta": 119.59}, "sites": [["Ag", "2a", 0, 0, 0], ["Ag", "2a", 0.4971, 0, 0.5015], ["Ag", "4b", 0.0019, 0.339, 0.9967], ["Br", "2a", 0.2582, 0, 0.7362], ["Br", "2a", 0.7483, 0, 0.2531], ["Br", "4b", 0.2519, 0.1654, 0.2369], ["Br", "4b", 0.2543, 0.3347, 0.7558]]}}, "values": {"formation_energy_eV_per_atom": -0.368, "energy_above_hull_meV_per_atom": 3, "cohesive_energy_eV_per_atom": 2.52, "band_gap_eV": 0.0, "states_at_fermi_level_per_eV_per_atom": 0.57, "unenhanced_sommerfeld_coefficient_mJ_per_K2_per_mol_of_atoms": 1.34, "density_g_per_cm3": 5.83, "volume_Å3_per_atom": 25.97, "magnetic_order": "ferromagnetic", "kind_of_order_is_decided_in_this_method": false, "net_moment_μB_per_formula_unit": 0.29, "dimensions_of_bonding": 3, "is_polar": false, "nearest_neighbours_Å": {"Ag–Br": 2.66}, "neighbours": {"Ag1": "6 Br (4 at 2.67 and 2 at 3.08 Å) [AgBr₆ octahedron, uneven bonds]", "Ag2": "6 Br (4 at 2.69 and 2 at 3.00 Å) [AgBr₆ octahedron, uneven bonds]", "Ag3": "6 Br (2 at 2.66, 2 at 2.70 and 2 at 3.05 Å) [AgBr₆ octahedron, uneven bonds, angles 87 to 93°]", "Br1": "4 Ag (2 at 2.66, 1 at 3.00 and 1 at 3.08 Å, the nearest two 87° apart)", "Br2": "4 Ag (3 at 2.67 to 2.70 and 1 at 3.05 Å)"}, "shortest_distances_of_other_pairs_Å": {"Ag–Ag": 3.65}, "lowest_mixture_of_other_formulas": [{"formula": "Ag3Br4", "space_group": "C2/m", "share_of_atoms": 0.933, "formation_energy_eV_per_atom": -0.397, "structure_is_by_analogy": true}, {"formula": "Br2", "share_of_atoms": 0.067}], "energy_above_that_mixture_meV_per_atom": 3}, "notes_on_the_results": {"notes": ["The crystal's relaxation began in space group Cm with 10 atoms in the primitive cell, and ended within 0.03 Å of the higher symmetry of space group C2/m.", "Through their 6 Br, Ag1 and Ag3 each share edges with 8 Ag, and corners with 2 Ag (Ag–Br–Ag 178 to 179°). Through its 6 Br, Ag2 shares edges with 6 Ag, and corners with 6 Ag (Ag–Br–Ag 178 to 179°).", "Started from a learned potential's guess instead, DFT relaxes the crystal into another form, which isn't clearly lower.", "Another structure of this formula, one built by analogy with a form of Ag₂Cl₃, in space group C2/c, lies 1 meV per atom above the crystal, which counts as a tie, and its volume is about 3% smaller.", "The magnetic order is undecided, since the lowest states are too close to rank with confidence."], "on_the_method": {"known_error": "On compounds with a large volume per atom in our tests, it missed measured formation enthalpies by 0.06 eV per atom and volumes by 1.7% on average. Its competing phases and elements may have used any of our builds. Put on one zero, their energies agreed within 0.13 meV per atom in nine of ten, but about one magnetic run in fifty ended in another state."}}, "run_times": {"relaxation_and_ground_state": ["The learned potential PET-MAD, first guess at the structure, which DFT may not use (10 atoms): 24 s on 4 vCPUs (Intel Xeon).", "r²SCAN+rVV10 single point, 4 runs (10 atoms): from 6 s (80 k-points, light settings) to 13 s (36 k-points, spin-polarised) on 4 vCPUs (AMD EPYC), summing to 39 s.", "r²SCAN+rVV10 single point, 37 runs: from 5 s (10 atoms, 80 k-points, spin-polarised, light settings) to 82 s (20 atoms, 48 k-points, spin-polarised, light settings) on 16 vCPUs, summing to 11 min.", "r²SCAN+rVV10 relaxation, 9 runs: from 12 s (10 atoms, 48 k-points, spin-polarised, 5 steps) to 6.2 min (20 atoms, 90 k-points, spin-polarised, 7 steps) on 16 vCPUs, summing to 12 min.", "r²SCAN+rVV10 single point with band energies (10 atoms, 360 k-points, bands at 222 k-points, spin-polarised): 47 s on 16 vCPUs (AMD EPYC).", "Together these used 6.4 vCPU-hours."]}}